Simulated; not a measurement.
{"formula": "Cu3Al", "space_group": "P4/mmm", "property": "optical response and colour of a metal", "method": {"name": "r²SCAN", "program": "our DFT code", "known_error": "In our tests on 21 metals, its reflectance near 633 nm missed the measured one by 4 percentage points in the median, but by 19 to 28 in copper, TiN and AuAl₂, and in an earlier test by 38 in VN."}, "notes": ["The spectrum is that of independent particles, without local fields or spin–orbit coupling. The free electrons' damping isn't calculated, but taken as 0.1 eV. The transitions between bands are smeared by 0.1 eV, and their lifetimes, which would smooth peaks and dips, are left out.", "A reflectance is a flat surface's at normal incidence, and the colour is that of its mirror reflection in daylight. They and ε are means over polarisations. The film is free-standing and has that mean ε, and the sunlight is AM1.5G. The sphere is far smaller than the wavelength, and a value for a range is a mean over photon energy. The dip is the lowest clear local minimum from 390 to 750 nm, and its place is only rough.", "r²SCAN puts the filled d bands of Cu too high, so any transitions from them begin too low, in a true metal by some tenths of an eV.", "The lowest plasmon is taken as the first energy at which ε₁ rises through zero with an ε₂ under 2, or under 5 if that zero is sharp. The strongest peak of energy loss can lie far higher."], "structure": {"cell": {"a": 3.629, "c": 3.667}, "sites": [["Cu", "1a", 0, 0, 0], ["Cu", "2e", 0, 0.5, 0.5], ["Al", "1c", 0.5, 0.5, 0]], "relaxed_in": "r²SCAN", "starting_structure": "a calculated one from the Alexandria database"}, "values": {"unscreened_plasma_energy_of_free_electrons_eV": 9.03, "lowest_plasmon_eV": 2.2, "interband_onset_eV": null, "width_of_clear_window_above_plasmon_eV": 0.0, "reflectance_percent": {"450 nm": 50, "550 nm": 33, "633 nm": 89, "650 nm": 91}, "permittivity_at_633_nm": {"ε1": -8.9, "ε2": 1.8}, "dip_in_reflectance": {"wavelength_nm": 560, "reflectance_percent": 31}, "interband_ε2": {"0.5 eV": 19, "0.75 eV": 3.7, "1 eV": 1.6, "1.25 eV": 1.0, "1.5 eV": 0.78, "2 eV": 0.84, "3 eV": 12, "5 eV": 6.8}, "plasmonic_quality_−ε1/ε2_at_633_nm": 5.0, "colour_CIELAB": {"L*": 74, "a*": 31, "b*": -3, "C*": 31}, "sunlight_absorbed_by_an_opaque_piece_percent": 21, "daylight_through_a_10_nm_film_percent": 54, "absorption_of_a_small_sphere_in_water_um2_per_um3": {"400 to 700 nm": 25, "700 to 1350 nm": 0.75}, "mean_interband_ε2_from_800_to_2500_nm": 3.3}, "ground_state": {"method": "r²SCAN", "program": "our DFT code", "energy_above_hull_meV_per_atom": 11, "magnetic_order": "none"}, "repeats": [{"of": "a metal's optical spectrum", "report": ["Where the record gives no value, any figure that this repeat has for it isn't a value either.", "Optical spectrum by independent particles, in VASP with r²SCAN, on the structure that r²SCAN relaxed in our DFT code, without local fields or spin–orbit coupling. It takes from our DFT code what the highest bands add to ε₁. The free electrons' damping isn't calculated, but taken as 0.1 eV. VASP smears the transitions by 0.13 eV, against 0.1 in our DFT code, so more of the lowest ones' absorption can show at 0.5 eV. VASP's usual k-meshes left some of the spectrum's values unsettled, so they are all from a denser run.", "The free electrons' plasma energy is 8.97 eV (8.9 across c and 9.0 along c). The mean ε₁ first rises through zero at 2.22 eV, but with an ε₂ of 6.2 that is too damped to count as a plasmon. The lowest zero that is sharp, or has little loss, is the plasmon at 16.75 eV.", "The transitions between bands give a mean ε₂ of 19 at 0.5 eV, 1.6 at 1 eV, 0.90 at 2 eV, 12 at 3 eV and 6.8 at 5 eV. Up to 8 eV, it has peaks of 13 at 2.8 eV and 6.8 at 5.0 eV. It is already over 1 at 0.3 eV, the lowest energy that is looked at, so no onset is given. But it falls under 1 higher up. Counting only energies below 5 eV, it stays there longest from 1.28 eV, and that stretch ends at 2.01 eV. A clear window, in which it stays under 1 just above the plasmon, is looked for only where the plasmon lies under 5 eV.", "At 633 nm (1.96 eV) the mean ε is −8.8 + 1.7i, so that −ε₁/ε₂ is 5.0, and a flat surface reflects 89%, as a mean over polarisations.", "It reflects 50% at 450 nm, 35% at 550 nm and 92% at 650 nm, with a dip to 34% at 561 nm. In daylight that is a lightness L* of 75, with a* = 29 (red is positive and green negative) and b* = −2 (yellow is positive and blue negative), for a chroma of 29.", "An opaque piece absorbs 21% of sunlight (AM1.5G), and a free film 10 nm thick, with its ε averaged over directions, would pass 53% of daylight.", "A sphere of it in water, far smaller than the wavelength, has a cross-section for absorption, in μm² for each μm³, of 25 from 400 to 700 nm and 0.76 from 700 to 1350 nm, as means over photon energy. Between 0.5 and 5 eV its most prominent peak is at 2.08 eV, where it is 78 and ε is −4.1 + 2.7i. The sphere's plasmon needs ε₁ near −3.5 and a small ε₂.", "From 800 to 2500 nm the transitions between bands give a mean ε₂ of 3.7. Within that range their ε₂ is 19 at 0.5 eV, 4.5 at 0.75 eV, 1.6 at 1 eV, 1.0 at 1.25 eV and 0.82 at 1.5 eV.", "Between 0.3 and 8 eV, ε₁ has opposite signs for two polarisations over no range that is 0.05 eV wide, so it isn't hyperbolic.", "These values are from the mean of the spectra on several k-meshes, whose plasma energies are 8.8, 8.9 and 9.2 eV."]}], "notes_on_the_results": {"notes": ["With the transitions between bands, the lowest plasmon lies at 2.20 eV, where the mean ε₁ rises through zero and ε₂, with the free electrons' part, is 5.0. With such a loss a zero counts only if its width is under a fifth of its energy, and this one's width is 0.37 eV. By axis, the lowest plasmons are: none under 8 eV (a zero at 2.20 eV is too damped) across c and 2.20 eV along c.", "Up to 8 eV, the mean ε₂ of the transitions between bands has local peaks of 13 at 2.7 eV and 6.9 at 5.0 eV. It is already over 1 at 0.3 eV, the lowest energy that is looked at, so no onset is given. But it falls under 1 higher up. Counting only energies below 5 eV, it stays there longest from 1.29 eV, and that stretch ends at 2.03 eV. It is over 1 at the plasmon, so no clear window, in which it would stay under 1, opens there.", "Between 0.5 and 5 eV, a small sphere of it in water absorbs with its most prominent peak at 2.09 eV, where its cross-section for each volume is 87 μm² per μm³ and ε is −3.8 + 2.5i. The sphere's plasmon needs ε₁ near −3.5 and a small ε₂.", "The remaining notes are on the crystal's structure and ground state.", "The crystal's structure is within 0.1 Å of space group Pm-3m.", "The crystal lies 11 meV per atom above another structure of this formula, one from the Materials Project in space group Pmmn."]}, "run_times": {"this_property": ["Our DFT code, r²SCAN single point with independent-particle optics (4 atoms, 1,152 k-points, 17 empty bands): 5.8 min on 4 vCPUs (AMD EPYC)."]}}